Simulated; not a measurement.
{"formula": "Pd9CuAg2", "space_group": "P4/mmm", "property": "relaxed structure and formation energy", "method": {"name": "r²SCAN", "program": "dft", "known_error": "On alloys and other crystals with few anions or none in our tests, it missed measured formation enthalpies by 0.05 eV per atom and volumes by 1.5% on average. Its competing phases and elements may have used any of our builds. Put on one zero, their energies agreed within 0.13 meV per atom in nine of ten, but about one magnetic run in fifty ended in another state."}, "notes": ["A learned potential took the relaxation's first steps, and DFT finished it. No distortion of lower symmetry was looked for, except any that an order of spins or orbitals brings, so the crystal may be unstable against one.", "The hull is built from a list of measured and predicted phases of these elements, in the same method. Most of those were relaxed by a learned potential and then loosely by DFT, which in a few left the potential's cell as it was.", "In our tests the cohesive energies of 22 transition metals missed by 0.4 eV per atom on average, and a compound carries its elements' errors in proportion.", "The states at the Fermi level are averaged over about 0.1 eV.", "A label such as Pd1 counts that element's sites, in the structure's order.", "The formation energy is relative to fcc Pd (ferromagnetic in r²SCAN, unlike the real metal; the moments lower that metal by about 10 meV per Pd atom), fcc Cu and fcc Ag.", "Our list of phases has no other structure of this formula, so none was compared."], "caution": "Some of these results are doubtful; see the notes after them.", "values": {"formation_energy_eV_per_atom": -0.037, "energy_above_hull_meV_per_atom": 9, "cohesive_energy_eV_per_atom": 3.91, "band_gap_eV": 0.0, "states_at_fermi_level_per_eV_per_atom": 1.09, "unenhanced_sommerfeld_coefficient_mJ_per_K2_per_mol_of_atoms": 2.57, "density_g_per_cm3": 11.41, "volume_Å3_per_atom": 15.01, "magnetic_order": "ferromagnetic", "kind_of_order_is_decided_in_this_method": false, "dimensions_of_bonding": 3, "is_polar": false, "nearest_neighbours_Å": {"Pd–Cu": 2.7, "Pd–Pd": 2.7, "Pd–Ag": 2.77}, "neighbours": {"Pd1": "8 Pd at 2.70 Å and 4 Cu at 2.77 Å [cuboctahedron]", "Pd2": "8 Pd (4 at 2.77 and 4 at 2.80 Å) and 4 Ag at 2.80 Å [cuboctahedron]", "Pd3": "4 Ag at 2.77 Å and 8 Pd at 2.80 Å [cuboctahedron]", "Pd4": "8 Pd (2 at 2.70, 4 at 2.77 and 2 at 2.80 Å), 2 Cu at 2.70 Å and 2 Ag at 2.80 Å [cuboctahedron]", "Cu": "12 Pd (8 at 2.70 and 4 at 2.77 Å) [cuboctahedron]", "Ag": "12 Pd (4 at 2.77 and 8 at 2.80 Å) [cuboctahedron]"}, "shortest_distances_of_other_pairs_Å": {"Cu–Ag": 3.85, "Cu–Cu": 3.92, "Ag–Ag": 3.92}, "lowest_mixture_of_other_formulas": [{"formula": "Pd", "share_of_atoms": 0.5}, {"formula": "PdAg", "space_group": "R-3m", "share_of_atoms": 0.333, "formation_energy_eV_per_atom": -0.076, "structure_is_from": "the Materials Project"}, {"formula": "PdCu", "space_group": "Pm-3m", "share_of_atoms": 0.167, "formation_energy_eV_per_atom": -0.124, "structure_is_from": "the Materials Project"}], "energy_above_that_mixture_meV_per_atom": 9}, "structure": {"cell": {"a": 3.923, "c": 11.7}, "sites": [["Pd", "1a", 0, 0, 0], ["Pd", "2e", 0, 0.5, 0.5], ["Pd", "2g", 0, 0, 0.3289], ["Pd", "4i", 0, 0.5, 0.1581], ["Cu", "1c", 0.5, 0.5, 0], ["Ag", "2h", 0.5, 0.5, 0.3293]], "relaxed_in": "r²SCAN", "before_relaxation": {"source": "a calculated one from the Alexandria database", "space_group": "P4/mmm", "cell": {"a": 3.967, "c": 11.863}, "sites": [["Pd", "1a", 0, 0, 0], ["Pd", "2e", 0, 0.5, 0.5], ["Pd", "2g", 0, 0, 0.3289], ["Pd", "4i", 0, 0.5, 0.1583], ["Cu", "1c", 0.5, 0.5, 0], ["Ag", "2h", 0.5, 0.5, 0.3294]]}}, "notes_on_the_results": {"notes": ["The relaxed crystal is itself among the listed phases, one from Alexandria.", "The magnetic order is undecided, since the lowest states are too close to rank with confidence. DFT often gives a metal weak moments that the real one lacks, so this one's may not be real."]}, "run_times": {"relaxation_and_ground_state": ["The learned potential PET-MAD, first guess at the structure, which DFT may not use (12 atoms): 14 s on 4 vCPUs (Intel Xeon).", "r²SCAN single point, 18 runs (12 atoms): from 16 s (256 k-points, light settings) to 53 s (256 k-points, spin-polarised, light settings) on 4 vCPUs (AMD EPYC), summing to 11 min.", "r²SCAN single point, 57 runs (spin-polarised): from 13 s (12 atoms, 256 k-points, light settings) to 1.8 min (24 atoms, 128 k-points, light settings) on 16 vCPUs, summing to 25 min.", "r²SCAN relaxation (12 atoms, 196 k-points, spin-polarised, 4 steps): 23 s on 16 vCPUs (Intel Xeon).", "r²SCAN single point with band energies (12 atoms, 486 k-points, bands at 126 k-points, spin-polarised): 28 s on 16 vCPUs (AMD EPYC).", "Together these used 7.7 vCPU-hours."]}}